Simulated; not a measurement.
{"formula": "Sr5CaAl2O8F2", "space_group": "Fmm2", "property": "point defect", "of": {"defect": "Mg on Al's site"}, "method": {"name": "r²SCAN supercell at one k-point, searched from several starting structures in PBEsol, corrected for its size, and set against HSE06's band edges", "program": "VASP 6.6.1, with our DFT code for the band edges and the permittivity, and pydefect 0.10.1 for the correction", "known_error": "Twenty-four acceptors' levels were 0.26 eV from measured ones on average, and mostly too deep, and localised holes were up to 0.8 eV too deep; formation energies were 0.5 eV off for Schottky and Frenkel pairs, nearly all in halides, and a like calculation of neutral oxygen vacancies was 0.8 eV off."}, "notes": ["Charges from +1 to −1 were calculated, in a supercell of 72 atoms whose images lie 9.5 Å apart. There, at one mean-value k-point, away from Γ, VASP relaxed twelve defect structures with PBEsol, and then, with r²SCAN, the best at each charge that the defect held. A relaxation stops, often at its first step in the second functional, once it is predicted to gain under 4 meV more in the first or 8 meV in the second, and that gain is counted. One that runs out of steps may have up to 50 meV left. The size correction (after Kumagai and Oba) uses a static permittivity of 16.1 to 17.1 by axis.", "The remaining notes are on the crystal's structure and ground state.", "The gap in r²SCAN is typically 20 to 30% too narrow, by our tests."], "caution": "Some of these results are doubtful; see the notes after them.", "structure": {"cell": {"a": 9.514, "b": 11.077, "c": 9.41}, "sites": [["Sr", "4a", 0, 0, 0], ["Sr", "8b", 0.25, 0.25, 0.0903], ["Sr", "8d", 0.1678, 0, 0.3359], ["Ca", "4a", 0, 0, 0.6623], ["Al", "8c", 0, 0.2497, 0.3366], ["O", "8c", 0, 0.1471, 0.4831], ["O", "8c", 0, 0.1466, 0.1934], ["O", "16e", 0.1418, 0.1473, 0.8327], ["F", "8d", 0.2441, 0, 0.5872]], "relaxed_in": "r²SCAN", "starting_structure": "a calculated one from the Materials Project"}, "values": {"host_band_gap_eV": 5.99, "stable_charges": [0, -1], "further_charges_may_be_stable": true, "transition_levels": [{"charges": "0/-1", "above_valence_band_eV": 1.43, "below_conduction_band_eV": 4.57, "kind": "hole localised at the defect"}], "formation_energy_with_fermi_level_at_valence_band_top_eV": {"0": 1.77, "-1": 3.19}, "formation_energy_with_fermi_level_in_mid_gap_eV": 0.2, "growth_for_these_energies": {"favours_the_defect": "most", "chemical_potentials_from_elements_at_0_K_eV": {"Mg": -4.85, "Al": -7.01}, "in_equilibrium_with": ["the phases into which the crystal would decompose, in its place", "O₂ gas at 1000 K and 1 bar", "solid SrF₂ from the Materials Project", "solid Sr₂Al₃O₆F (structure by analogy)", "solid Sr₃AlO₄F from the Materials Project", "solid MgO from the Materials Project"]}, "unpaired_electrons": {"0": 1, "-1": 0}, "capture_of_a_carrier": {"charge_before": 0, "captures": "electron", "zero_phonon_line_eV": 4.57, "relaxation_energy_eV": 1.41, "mean_phonon_energy_meV": 53, "huang_rhys_factor": 26.5, "classical_barrier_to_nonradiative_capture_eV": 1.77, "emission_peak_if_radiative_eV": 3.16, "emission_width_at_300_K_eV": 0.73}}, "ground_state": {"method": "r²SCAN", "program": "our DFT code", "energy_above_hull_meV_per_atom": 9, "magnetic_order": "none"}, "notes_on_the_results": {"notes": ["Aligned by the mean electrostatic potential, HSE06's valence-band top lies 0.77 eV below r²SCAN's, and its conduction-band bottom 0.08 eV above r²SCAN's, whose gap is 5.14 eV with the supercell's settings. Unless it is said below, a deep level stays put while those edges move, so its depth changes by that edge's shift.", "At the level (0/−1) the hole is localised on a pair of O that were 2.84 Å apart. Its energy is taken from the orbital that it empties, in the distorted cell with that orbital filled, since r²SCAN would spread it out, and moves with the valence-band top from r²SCAN to HSE06. It isn't known whether the defect can turn positive, since no starting structure put a second hole into the first one's distortion.", "At a charge of −1, it has 4 O at 1.90 to 1.93 Å, where Al had 4 O at 1.77 Å. At a charge of 0 the defect has the localised hole. It is shared by two O, which close from 2.84 to 2.44 Å and hold 45% of its orbital each.", "These energies put the crystal 9 meV per atom above its competing phases of other formulas, which is within the functional's error, so it is taken as level with them, which narrows the chemical potentials' range or fixes them.", "At a charge of 0 the defect can capture an electron from the conduction-band bottom, which frees 4.57 eV. The atoms then move, by 2.9 amu^½ Å in mass-weighted distance, and give 1.41 eV to phonons, so the emission peaks at 3.16 eV. Of that relaxation, 0.48 eV is the correction for the cell's size, mostly for the ions' polarisation beyond it. The motion and its forces are only those within the cell. By the forces that set off that motion, the phonons' mean energy is 53 meV, and so the Huang–Rhys factor is 27. That makes the band 0.64 eV wide at half its height in the cold, and 0.73 eV at 300 K. The two states' parabolas cross 1.8 eV up, which is the classical barrier to capture without light. Any error in HSE06's gap passes into these energies. Stiff modes rule the phonons' mean energy, so the Huang–Rhys factor is a lower bound. In our tests in GaN, this method's emission peaks were 0.15 to 0.9 eV too low.", "These further numbers aren't settled. A state at a charge of +1 isn't counted, since this method can't put a further, loosely held hole on the same footing as the trapped first one. If it is counted, then by r²SCAN's own states, at +1, 0 and −1, without the trapped one, (+1/0) lies 0.70 eV above the valence-band top.", "By this method a hole also traps itself in the perfect crystal, by 0.77 eV, so no more than the rest of its depth binds it to the defect.", "F₂ and O₂ are taken as no richer than at 1000 K and 1 bar, and all else is at 0 K. With the Fermi level less than 2.80 eV below the conduction-band bottom its energy is below zero, so it would form until it had pushed the Fermi level back.", "Only the nearest neighbours are listed, so longer bonds may be left out. HSE06 often makes so wide a gap too narrow, by a few tenths of an eV or, in the widest, by over 2 eV, so levels may lie further from one edge or both than is given, and one just inside the true gap may be missed. The edges' error also passes into the formation energies of charged states, and of those with a shallow or localised carrier."]}, "run_times": {"this_property": ["Our DFT code, r²SCAN single point (18 atoms, 36 k-points): 14 s on 4 vCPUs (Intel Xeon).", "Our DFT code, HSE06 single point with band energies (18 atoms, 3×3×3 k-mesh, bands at 2 k-points): 69 s on 16 vCPUs (Intel Xeon).", "Our DFT code, r²SCAN single point with band energies (18 atoms, 75 k-points, bands at 4 k-points): 16 s on 4 vCPUs (Intel Xeon).", "Our DFT code, r²SCAN DFPT Γ-point phonons, permittivity and Born charges with their ground state (18 atoms, 36 k-points, further k-points of its own for the field's response): 35 s on 16 vCPUs (AMD EPYC).", "pydefect, finite-size charge corrections, 20 runs: 2 to 4 s each on 4 vCPUs (AMD EPYC), summing to 58 s.", "Its runs, timed or not, include those on the perfect crystal, and any on an element, but not those behind its hull of competing phases."]}}